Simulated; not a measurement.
{"material": "amorphous SiO₂/largely crystalline HfO₂ with an oxide layer of 75% Tc and 25% Be", "family": "dipole layers between amorphous silica and largely crystalline hafnia", "design": {"dopant": "Be", "codopant": "Tc", "share": 75}, "added_cations_1e14_per_cm2": {"Be": 1.81, "Tc": 5.44}, "method": "Learned potentials made this structure. NEP89 quenched the two films, and PET-MAD relaxed them, and then, with every mass set to 25 u, melted the middle of the stack at 5000 K, held it at 3200 K for 4.5 ps, cooled it to 1400 K in 9 ps and then to 100 K, and relaxed it. r²SCAN at 500 eV (PAW, Γ point, dipole correction) then relaxed it for up to 12 steps, towards 0.12 eV/Å. Atoms tagged 0 stayed where the potentials put them, and those tagged 2 moved as one body. The undoped stacks' and crystalline oxides' values were calculated beforehand in the DFT code, with the same PAW files. A threshold shift is the vacuum step of a blank, which is the same stack with a layer of HfO₂, less this stack's. In trials with Tc alone, no chain of bonds joined the silica to the hafnia in 8 of 11 cells. The shift of such a cell is that of two separate faces with the oxide between them, and not of a bonded gate stack.", "check_against_measurements": "This method missed its check: for six elements, differences between mean shifts were 0.32 V off, where 0.25 was allowed and predicting no change gives 0.44. That supports a large change's direction, and not its size. The other quantities are unchecked. No measured shift was compared for Be. No measured shift was compared for Tc.", "limits": "There is no silicon channel, gate metal or fixed charge, and the layer was put at the interface by hand. The potentials have no explicit long-range electrostatics. PET-MAD's energies favour large dipoles more than r²SCAN's do, so it probably exaggerates differences between layers. The slab's free faces can set its gap. The melt's height is fixed by an assumed volume for each oxide, which the added thickness mostly repeats.", "note": "This is one small glass. Its step scatters from glass to glass by 0.6 to 1.2 V, depending on the layer, so only the mean of many is a prediction. A state's shares are as the DFT code divides it among the atoms, and another division would give other shares.", "zero_of_the_shifts": "The blank only adds HfO₂ to HfO₂, which should shift nothing, yet its vacuum step lies 0.26 ± 0.05 V from that of the stack with no layer, for an unknown cause. So the zero of these shifts is unsure by about that much, and those from the blank were mostly more negative than the measured ones.", "left_out_of_the_mean_because": "the gap was under 0.2 eV", "r2SCAN": {"vacuum_step_hafnia_less_silica_eV": 0.493, "slab_gap_eV": 0.03, "highest_filled_state_shares": {"O": 0.94, "Si": 0.0, "Hf": 0.05, "Tc": 0.01, "Be": 0.0}, "lowest_empty_state_shares": {"O": 0.48, "Si": 0.01, "Hf": 0.0, "Tc": 0.51, "Be": 0.0}, "threshold_shift_V": -2.399, "largest_force_left_eV_per_angstrom": 0.801, "dopants": {"Be": {"effective_coordination_number": 3.89, "oxygen_bond_angstrom": 1.655, "share_of_its_oxygens_on_Si": 0.17, "share_of_its_oxygens_on_Hf": 0.17}, "Tc": {"effective_coordination_number": 3.9, "oxygen_bond_angstrom": 1.724, "share_of_its_oxygens_on_Si": 0.12, "share_of_its_oxygens_on_Hf": 0.21}}, "Si_O_Si_bridges": 46, "oxygens_on_one_Si": 4, "O_O_bonds": 0}, "structure_from_the_learned_potentials": {"cell_angstrom": [10.5, 10.5, 31.0], "elements": "O O O O O Si O Si O O O O Si O Si O Si O Si O O O O Si O Si Si Si O Si O O O Si O Si Si O Si Si O O Si O O Si O Si O O O O O O O Si Si O O O O Si O O O O O O Si O O Si O Hf O O O O Hf Hf O O Hf O O Hf O O Hf O Hf O O O O O Hf O Hf O O O O O O O Hf O O O Hf Hf Hf O O Hf O Hf Hf O O O Hf Hf Hf O O O O O O Hf Hf Hf O O Hf O O O O O O Hf Tc O O Be Tc Tc O O O O Tc O Tc O Be O O O O O O O Tc O O O O O O O O", "tags": "0001011101010110011000000001011011100000001011011100110001011111101111011222212112112211212122221211222212212112211212122211112221121112111112121111111111111111111111111111111", "positions_angstrom": [[1.98, 3.914, 7.796], [7.871, 2.614, 7.914], [5.545, 5.747, 6.418], [5.513, 8.371, 10.373], [4.013, 0.08, 5.838], [2.226, 2.116, 11.186], [3.819, 5.485, 10.207], [0.82, 4.691, 11.516], [9.98, 6.447, 5.036], [9.713, 0.605, 13.332], [4.756, 4.007, 8.185], [4.234, 0.464, 14.547], [0.583, 4.335, 8.525], [7.41, 0.302, 11.825], [4.232, 8.87, 11.236], [0.914, 9.46, 8.775], [7.845, 2.907, 6.299], [1.078, 3.119, 11.676], [2.142, 10.34, 9.347], [8.814, 4.104, 5.777], [8.344, 1.584, 5.463], [6.611, 7.559, 8.095], [1.002, 4.284, 5.382], [5.262, 9.753, 6.454], [1.362, 9.98, 6.261], [8.335, 0.04, 5.986], [10.143, 5.045, 5.876], [8.798, 7.946, 11.942], [5.351, 8.254, 5.83], [5.694, 3.748, 12.212], [6.041, 0.23, 16.474], [2.798, 0.661, 8.089], [9.869, 4.888, 12.22], [8.169, 10.41, 10.436], [2.928, 1.538, 12.499], [9.176, 7.733, 5.674], [5.084, 4.227, 6.616], [10.095, 8.07, 6.971], [2.203, 3.553, 6.208], [0.196, 9.522, 7.326], [6.27, 3.27, 6.048], [4.989, 9.603, 8.041], [4.337, 0.979, 13.068], [9.394, 0.018, 7.241], [8.856, 1.305, 10.031], [4.328, 4.001, 9.72], [2.123, 1.965, 5.903], [3.586, 5.9, 11.773], [7.227, 9.949, 9.23], [5.648, 3.636, 10.589], [6.756, 10.362, 6.325], [8.835, 9.25, 5.057], [3.781, 7.502, 12.031], [4.658, 10.128, 12.154], [10.26, 2.956, 8.698], [2.582, 0.539, 6.49], [6.294, 7.138, 6.547], [3.091, 9.333, 10.183], [7.734, 7.048, 5.866], [4.605, 4.93, 12.634], [8.404, 4.007, 10.202], [8.376, 4.913, 11.566], [7.212, 4.292, 12.525], [2.028, 5.57, 12.166], [1.537, 0.918, 10.371], [10.331, 5.324, 7.479], [3.225, 2.902, 10.17], [0.765, 5.091, 9.938], [8.774, 2.718, 9.25], [5.34, 2.294, 12.84], [3.7, 4.014, 5.799], [6.091, 8.837, 8.951], [9.969, 6.455, 17.372], [1.807, 7.341, 24.436], [5.305, 0.658, 25.964], [0.057, 0.971, 24.138], [5.304, 3.465, 25.902], [3.833, 1.643, 16.888], [8.808, 2.091, 24.431], [5.496, 1.089, 20.558], [1.911, 4.835, 22.006], [1.805, 0.658, 25.959], [3.6, 3.588, 21.783], [2.766, 9.957, 19.887], [5.308, 8.718, 25.91], [5.308, 7.342, 24.441], [4.968, 7.056, 18.016], [3.653, 2.075, 20.4], [3.558, 10.006, 25.536], [1.286, 2.08, 15.772], [0.059, 10.008, 25.534], [1.763, 7.398, 18.681], [3.556, 0.972, 24.144], [8.807, 5.905, 25.961], [5.302, 5.904, 25.964], [7.061, 8.75, 23.959], [1.591, 1.035, 20.672], [0.057, 6.224, 24.142], [8.898, 1.349, 20.376], [5.322, 7.489, 22.331], [1.805, 5.904, 25.957], [3.556, 6.225, 24.141], [1.803, 3.465, 25.897], [7.056, 6.226, 24.149], [6.909, 7.657, 20.287], [3.55, 3.494, 23.947], [0.054, 4.754, 25.526], [0.024, 2.692, 20.27], [0.056, 8.745, 23.956], [3.599, 9.45, 16.664], [0.101, 3.892, 21.845], [3.553, 4.755, 25.528], [5.306, 2.09, 24.435], [8.574, 7.636, 22.285], [3.819, 7.681, 20.235], [7.058, 10.008, 25.54], [7.462, 0.051, 20.994], [1.806, 2.09, 24.428], [6.904, 8.873, 21.873], [1.81, 8.716, 25.905], [8.805, 3.466, 25.9], [0.052, 3.496, 23.943], [2.051, 6.292, 20.621], [5.359, 6.267, 20.682], [3.955, 9.04, 18.657], [1.488, 1.334, 18.433], [7.055, 3.499, 23.949], [7.057, 0.976, 24.15], [8.808, 8.717, 25.913], [8.784, 2.315, 22.219], [0.892, 5.864, 14.659], [7.055, 4.755, 25.533], [7.07, 3.703, 21.815], [3.299, 9.057, 21.884], [7.086, 5.182, 20.274], [8.812, 0.659, 25.961], [8.656, 6.424, 20.751], [1.755, 2.431, 22.247], [5.39, 2.307, 22.304], [0.091, 5.697, 20.404], [0.115, 9.128, 17.236], [3.565, 8.748, 23.954], [2.248, 3.897, 17.607], [8.808, 7.344, 24.442], [0.445, 7.415, 14.252], [5.324, 4.799, 22.082], [3.656, 7.062, 15.491], [4.344, 0.339, 16.052], [7.58, 10.215, 17.044], [8.147, 0.072, 13.537], [5.106, 10.034, 21.809], [2.001, 10.397, 22.244], [3.66, 5.092, 20.229], [7.126, 1.185, 14.247], [0.088, 7.765, 18.22], [8.319, 0.771, 18.218], [5.005, 6.354, 16.402], [4.876, 4.688, 16.481], [3.045, 8.516, 15.608], [5.369, 10.283, 18.988], [7.509, 8.652, 17.643], [9.58, 7.741, 15.138], [7.99, 8.657, 13.178], [6.982, 2.456, 20.185], [10.35, 0.094, 20.455], [10.333, 7.61, 12.534], [2.21, 2.267, 17.168], [8.532, 10.098, 15.578], [9.567, 8.044, 19.582], [1.71, 8.543, 14.746], [9.058, 9.076, 10.8], [6.45, 6.74, 15.646], [2.001, 7.486, 22.182], [8.146, 6.552, 11.4], [8.798, 4.876, 22.09]]}, "structure_after_r2SCAN": {"cell_angstrom": [10.5, 10.5, 31.0], "elements": "O O O O O Si O Si O O O O Si O Si O Si O Si O O O O Si O Si Si Si O Si O O O Si O Si Si O Si Si O O Si O O Si O Si O O O O O O O Si Si O O O O Si O O O O O O Si O O Si O Hf O O O O Hf Hf O O Hf O O Hf O O Hf O Hf O O O O O Hf O Hf O O O O O O O Hf O O O Hf Hf Hf O O Hf O Hf Hf O O O Hf Hf Hf O O O O O O Hf Hf Hf O O Hf O O O O O O Hf Tc O O Be Tc Tc O O O O Tc O Tc O Be O O O O O O O Tc O O O O O O O O", "tags": "0001011101010110011000000001011011100000001011011100110001011111101111011222212112112211212122221211222212212112211212122211112221121112111112121111111111111111111111111111111", "positions_angstrom": [[1.98, 3.914, 7.796], [7.871, 2.614, 7.914], [5.545, 5.747, 6.418], [5.502, 8.33, 10.367], [4.013, 0.08, 5.838], [2.242, 2.083, 11.201], [3.857, 5.447, 10.197], [0.832, 4.645, 11.519], [9.98, 6.447, 5.036], [9.669, 0.766, 13.424], [4.756, 4.007, 8.185], [4.198, 0.295, 14.567], [0.583, 4.335, 8.525], [7.464, 0.268, 11.897], [4.223, 8.825, 11.227], [0.914, 9.46, 8.775], [7.845, 2.907, 6.299], [1.083, 3.075, 11.671], [2.149, 10.331, 9.347], [8.814, 4.104, 5.777], [8.344, 1.584, 5.463], [6.611, 7.559, 8.095], [1.002, 4.284, 5.382], [5.262, 9.753, 6.454], [1.362, 9.98, 6.261], [8.335, 0.04, 5.986], [10.143, 5.045, 5.876], [8.944, 7.963, 11.946], [5.351, 8.254, 5.83], [5.715, 3.704, 12.221], [6.193, 0.396, 16.43], [2.798, 0.661, 8.089], [9.904, 4.853, 12.256], [8.178, 10.412, 10.473], [2.933, 1.492, 12.522], [9.176, 7.733, 5.674], [5.084, 4.227, 6.616], [10.095, 8.07, 6.971], [2.203, 3.553, 6.208], [0.196, 9.522, 7.326], [6.27, 3.27, 6.048], [4.989, 9.603, 8.041], [4.337, 0.913, 13.08], [9.394, 0.018, 7.241], [8.824, 1.323, 10.053], [4.352, 3.961, 9.728], [2.123, 1.965, 5.903], [3.604, 5.848, 11.757], [7.21, 9.949, 9.279], [5.665, 3.57, 10.597], [6.756, 10.362, 6.325], [8.835, 9.25, 5.057], [3.748, 7.456, 11.992], [4.653, 10.068, 12.167], [10.26, 2.956, 8.698], [2.582, 0.539, 6.49], [6.294, 7.138, 6.547], [3.105, 9.323, 10.167], [7.734, 7.048, 5.866], [4.634, 4.892, 12.611], [8.429, 4.032, 10.207], [8.42, 4.914, 11.593], [7.229, 4.275, 12.52], [2.066, 5.484, 12.144], [1.546, 0.892, 10.386], [10.331, 5.324, 7.479], [3.242, 2.872, 10.192], [0.761, 5.07, 9.946], [8.771, 2.732, 9.258], [5.334, 2.247, 12.87], [3.7, 4.014, 5.799], [6.089, 8.832, 8.961], [10.611, 6.258, 16.999], [2.204, 7.009, 24.435], [5.702, 0.326, 25.962], [0.454, 0.639, 24.136], [5.701, 3.133, 25.9], [4.124, 1.935, 16.775], [9.205, 1.759, 24.43], [5.903, 0.797, 20.557], [2.304, 4.506, 21.966], [2.202, 0.326, 25.958], [4.001, 3.283, 21.792], [3.267, 9.724, 19.903], [5.706, 8.386, 25.908], [5.705, 7.01, 24.439], [5.008, 7.115, 17.35], [4.077, 1.793, 20.382], [3.955, 9.675, 25.534], [1.451, 2.409, 16.003], [0.456, 9.677, 25.532], [2.095, 7.216, 18.759], [3.954, 0.64, 24.142], [9.205, 5.574, 25.96], [5.7, 5.572, 25.962], [7.458, 8.418, 23.957], [2.001, 0.71, 20.686], [0.454, 5.892, 24.14], [9.299, 1.034, 20.402], [5.672, 7.215, 22.334], [2.203, 5.573, 25.956], [3.954, 5.893, 24.14], [2.2, 3.133, 25.895], [7.454, 5.894, 24.147], [7.268, 7.339, 20.283], [3.948, 3.163, 23.945], [0.452, 4.422, 25.524], [0.411, 2.375, 20.278], [0.454, 8.413, 23.954], [3.81, 9.658, 16.694], [0.498, 3.584, 21.851], [3.95, 4.423, 25.526], [5.703, 1.758, 24.433], [8.984, 7.318, 22.255], [4.315, 7.397, 20.078], [7.455, 9.676, 25.538], [7.881, -0.271, 21.01], [2.203, 1.758, 24.426], [7.308, 8.554, 21.874], [2.207, 8.384, 25.904], [9.203, 3.134, 25.899], [0.449, 3.164, 23.942], [2.443, 5.943, 20.567], [5.752, 5.95, 20.748], [4.344, 8.859, 18.562], [1.966, 1.132, 18.4], [7.452, 3.167, 23.947], [7.454, 0.644, 24.148], [9.206, 8.385, 25.912], [9.185, 1.979, 22.224], [1.491, 6.355, 14.564], [7.452, 4.424, 25.531], [7.471, 3.388, 21.828], [3.746, 8.706, 21.846], [7.449, 4.856, 20.306], [9.209, 0.327, 25.959], [9.036, 6.093, 20.742], [2.157, 2.096, 22.245], [5.807, 1.972, 22.286], [0.474, 5.386, 20.406], [0.564, 8.961, 17.241], [3.963, 8.416, 23.952], [2.45, 3.89, 18.114], [9.205, 7.012, 24.44], [0.773, 7.793, 14.149], [5.722, 4.476, 22.152], [4.106, 7.827, 14.762], [4.538, 0.516, 16.168], [7.59, 10.083, 17.097], [8.177, 0.044, 13.642], [5.523, 9.724, 21.744], [2.416, 10.06, 22.249], [4.096, 4.781, 20.252], [6.999, 1.065, 14.256], [0.487, 7.496, 18.079], [8.566, 0.441, 18.243], [5.096, 6.67, 15.656], [4.596, 5.084, 15.462], [3.471, 9.296, 15.163], [5.878, 10.033, 18.841], [7.476, 8.448, 17.384], [9.942, 7.944, 15.113], [8.153, 8.662, 13.193], [7.4, 2.139, 20.175], [10.768, -0.242, 20.37], [10.522, 7.719, 12.461], [2.495, 2.386, 17.334], [8.528, 10.072, 15.568], [9.733, 7.574, 19.283], [1.895, 9.086, 14.488], [9.099, 9.09, 10.779], [6.684, 6.828, 15.122], [2.458, 7.133, 22.112], [8.26, 6.565, 11.443], [9.192, 4.55, 22.091]]}, "run_times": ["melt and quench of 2 cells with the learned potential PET-MAD, 64 runs (175 atoms): 2,237 to 7,540 s each on 4 vCPUs (AMD EPYC, Intel Xeon).", "r²SCAN relaxation, 126 runs (175 atoms): 213 to 1,659 s each on 16 vCPUs (AMD EPYC, Intel Xeon).", "HSE06 single point, 3 runs (175 atoms): 982 to 1,616 s each on 16 vCPUs (AMD EPYC, Intel Xeon)."]}